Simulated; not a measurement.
{"formula": "ZnGeF6", "space_group": "R-3", "property": "relaxed structure and formation energy", "method": {"name": "r²SCAN", "program": "dft", "known_error": "On oxides and halides in our tests, it missed measured formation enthalpies by 0.07 eV per atom and volumes by 1% on average. Its competing phases and elements may have used any of our builds. Put on one zero, their energies agreed within 0.13 meV per atom in nine of ten, but about one magnetic run in fifty ended in another state."}, "notes": ["A learned potential took the relaxation's first steps, and DFT finished it. No distortion of lower symmetry was looked for, except any that an order of spins or orbitals brings, so the crystal may be unstable against one.", "The hull is built from a list of measured and predicted phases of these elements, in the same method. Most of those were relaxed by a learned potential and then loosely by DFT, which in a few left the potential's cell as it was.", "The formation energy is relative to hcp Zn, diamond Ge and F₂ molecules.", "Our list of phases has no other structure of this formula, so none was compared.", "The gap of a halide in r²SCAN is typically 25 to 35% too narrow, by our tests."], "values": {"formation_energy_eV_per_atom": -2.653, "energy_above_hull_meV_per_atom": 0, "cohesive_energy_eV_per_atom": 3.98, "band_gap_eV": 5.52, "gap_is_direct": true, "least_direct_gap_eV": 5.52, "density_g_per_cm3": 4.44, "volume_Å3_per_atom": 11.79, "magnetic_order": "none", "dimensions_of_bonding": 3, "is_polar": false, "nearest_neighbours_Å": {"Ge–F": 1.8, "Zn–F": 2.02}, "neighbours": {"Zn": "6 F at 2.02 Å [ZnF₆ octahedron]", "Ge": "6 F at 1.80 Å [GeF₆ octahedron]", "F": "1 Ge at 1.80 Å and 1 Zn at 2.02 Å (Ge–F–Zn 142°)"}, "shortest_distances_of_other_pairs_Å": {"Zn–Ge": 3.62}, "lowest_mixture_of_other_formulas": [{"formula": "GeF4", "space_group": "Cmce", "share_of_atoms": 0.625, "formation_energy_eV_per_atom": -2.532, "structure_is_from": "our own calculations"}, {"formula": "ZnF2", "space_group": "P4_2/mnm", "share_of_atoms": 0.375, "formation_energy_eV_per_atom": -2.591, "structure_is_from": "the Materials Project"}], "energy_above_that_mixture_meV_per_atom": -99}, "structure": {"cell": {"a": 4.96, "c": 13.279}, "sites": [["Zn", "3a", 0, 0, 0], ["Ge", "3b", 0, 0, 0.5], ["F", "18f", 0.0226, 0.3869, 0.2451]], "relaxed_in": "r²SCAN", "before_relaxation": {"source": "a calculated one, made by putting other elements into a structure from the Materials Project or the Crystallography Open Database and relaxing it with the learned potential PET-OMat", "space_group": "R-3", "cell": {"a": 5.133, "c": 13.461}, "sites": [["Zn", "3a", 0, 0, 0], ["Ge", "3b", 0, 0, 0.5], ["F", "18f", 0.0223, 0.3988, 0.2451]]}}, "notes_on_the_results": {"notes": ["Through its 6 F, Zn shares corners with 6 Ge. Through its 6 F, Ge shares corners with 6 Zn.", "The GeF₄ in the mixture lies 4 meV per atom below a measured form, which is in space group I-43m (COD 1530188).", "The relaxed crystal is itself among the listed phases, one built by analogy with a form of ZnSnF₆.", "No moments survive from a start with parallel spins.", "The band gap is direct, at Γ. The valence bands are as high at the zone-boundary point k = (0, 0.5, 1), to within 0.01 eV. Here k is in the reciprocal axes of the conventional cell."]}, "run_times": {"relaxation_and_ground_state": ["r²SCAN single point, 2 runs (8 atoms): 6 s (100 k-points, spin-polarised) and 8 s (432 k-points) on 4 vCPUs.", "r²SCAN relaxation (8 atoms, 100 k-points, 6 steps): 7 s on 4 vCPUs (AMD EPYC).", "r²SCAN single point with band energies, 2 runs (8 atoms, 100 k-points): 6 s (bands at 25 k-points) and 11 s (bands at 145 k-points) on 4 vCPUs (AMD EPYC).", "Together these used 2.5 vCPU-minutes."]}}